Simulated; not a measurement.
{"formula": "LaCo4Cu", "space_group": "P-6m2", "property": "magnetic moments under pressure", "method": {"name": "r²SCAN, from cells of slightly less and more volume with the shape and atoms relaxed, at 0 K", "program": "dft", "known_error": "In our tests of r²SCAN on three strongly magnetic metals, the net moment's fall with pressure was within 12% of the measured one in two of them, but three times too small in YFe₂, and in 29 crystals whose d ln m/d ln V was 1 or more, another meta-GGA found no magnetic order in half, and typically differed by a factor of two in the rest."}, "notes": ["The remaining notes are on the crystal's structure and ground state.", "r²SCAN puts the magnetic metals Cr, Fe and Co too low in energy beside many of their compounds, so one that has been made can seem unstable, most of all where that element is among its competing phases.", "r²SCAN can give a metal moments that are too large, or that the real one lacks, and can choose the wrong order."], "caution": "Some of these results are doubtful; see the notes after them.", "structure": {"cell": {"a": 5.031, "c": 3.998}, "sites": [["La", "1a", 0, 0, 0], ["Co", "1c", "1/3", "2/3", 0], ["Co", "3k", 0.4992, 0.5008, 0.5], ["Cu", "1e", "2/3", "1/3", 0]], "relaxed_in": "r²SCAN", "starting_structure": "a guess, made by putting other elements into another crystal's structure, and relaxing or resizing it with learned potentials"}, "values": {"log_moment_slope_with_log_volume": 0.75, "hydrostatic_bulk_modulus_GPa": 127}, "ground_state": {"method": "r²SCAN", "program": "dft", "energy_above_hull_meV_per_atom": 121, "magnetic_order": "ferromagnetic"}, "notes_on_the_results": {"notes": ["Those differ slightly, which adds to the error of any difference between the runs, and can by itself fail a check.", "With 2% less and more volume (steps of 0.02 in ln V), and the shape and atoms relaxed, in the same magnetic order, the pressure changes by +2.63 and −2.43 GPa, which is a bulk modulus of 127 GPa. Each 1% of volume changes a by 0.36% and c by 0.28%.", "The integral of the spin density's size, which is 1.39 μB per atom, changes by −1.54% when squeezed and by +1.44% when stretched, so d ln m/d ln V is 0.75. The net moment changes by −0.086 and +0.072 μB per formula unit.", "Its elastic constants didn't settle whether the structure is mechanically stable, and these results are for it with its symmetry kept.", "The remaining notes are on the crystal's structure and ground state.", "The search of magnetic orders also led to another form, with space group Amm2 and 14.86 Å³ per atom, which is 8 meV per atom lower, and which the energy above the hull doesn't count."]}, "run_times": {"this_property": ["r²SCAN relaxation in a fixed cell, 6 runs (6 atoms, 1,300 k-points, spin-polarised): from 10 s (1 step) to 31 s (3 steps) on 16 vCPUs, summing to 1.9 min.", "r²SCAN relaxation in a fixed cell (6 atoms, 1,300 k-points, spin-polarised, 3 steps): 59 s on 16 vCPUs (Intel Xeon).", "Together these used 47 vCPU-minutes."]}}